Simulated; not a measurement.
{"formula": "Rb2AuPuO6", "space_group": "I4/mmm", "property": "magnetic ground state among collinear orders", "method": {"name": "r²SCAN+U (U = 1 eV on Pu)", "program": "dft", "known_error": "Our tests don't give its error for the magnetic order of a compound of Np or Pu, and it can choose the wrong order, or give one to a crystal that really has none."}, "notes": ["The moments are spins alone, and a site's is that within a sphere whose radius is about 0.4 of its atom's shortest bond.", "A label such as O1 counts that element's sites, in the structure's order.", "The values with spin–orbit coupling rest on a further run, with no atom moved and the spins started along c. All the others leave it out. A small change in an actinide's spin doesn't show that the coupling matters little.", "The moments on plutonium are the spins alone, without the orbital moment, which opposes the spin and is usually as large or larger. The real moments on plutonium, and their order, may be quite different, or they may vanish.", "With spin–orbit coupling a gap in r²SCAN+U is usually too narrow, so it needn't be nearer the real one than the gap without."], "caution": "Some of these results are doubtful; see the notes after them.", "values": {"magnetic_order": "antiferromagnetic", "kind_of_order_is_decided_in_this_method": true, "net_moment_μB_per_formula_unit": 0.0, "site_moments_μB": {"Pu": [1.03, -1.03], "O1": [0.06, -0.06], "O2": [0.03, -0.03]}, "with_spin_orbit": {"sizes_of_spin_moments_μB": {"Pu": 0.95}}, "without_it_on_the_same_k_points": {"sizes_of_spin_moments_μB": {"Pu": 1.03}}, "list_of_orders": [{"order": "the ground state's order (spins opposed in half of the Pu–Pu pairs at 5.76 Å and half at 6.39 Å)", "energy_meV_per_magnetic_atom": -2.3}, {"order": "spins opposed in all of the Pu–Pu pairs at 5.76 Å and half at 6.39 Å", "energy_meV_per_magnetic_atom": -0.4}, {"order": "spins opposed in none of the Pu–Pu pairs at 5.76 Å and all at 6.39 Å", "energy_meV_per_magnetic_atom": -0.3}, {"order": "parallel spins", "energy_meV_per_magnetic_atom": 0}]}, "structure": {"cell": {"a": 5.756, "c": 9.857}, "sites": [["Rb", "4d", 0, 0.5, 0.25], ["Au", "2a", 0, 0, 0], ["Pu", "2b", 0, 0, 0.5], ["O", "4e", 0, 0, 0.315], ["O", "8h", 0.2427, 0.2427, 0]], "relaxed_in": "r²SCAN+U (U = 1 eV on Pu)", "starting_structure": "a calculated one from the Alexandria database"}, "ground_state": {"method": "r²SCAN+U", "program": "dft", "energy_above_hull_meV_per_atom": 36}, "notes_on_the_results": {"notes": ["By their coarse meshes of k-points, the list's energies can be several meV off.", "Spins are opposed in half of the Pu–Pu pairs at 5.76 Å and in half at 6.39 Å. The spins form alternating (101) layers, 5.0 Å apart.", "This is the lowest state found from five collinear starts. The list's distances and energies, per Pu, are from rougher runs with fewer k-points, on the structure relaxed from parallel spins. With the full k-points, and relaxed only where that promised a gain, this state lies 2.2 meV per Pu below parallel spins. Relaxing this order promised next to no gain, so its structure is the one to which the parallel start relaxed. The list leaves out the state without moments, which lies at +942.", "The electrons with a U may settle in several states, and this is the lowest that a search found in this cell."]}}